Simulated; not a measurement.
{"formula": "K2RhOs3O12", "space_group": "R-3m", "property": "Bader charges", "method": {"name": "r²SCAN, with Bader's analysis of the density", "program": "our DFT code", "known_error": "In our tests on over 100 crystals, our DFT code's and VASP's mean charges of an element differed by 0.01 e in the median, and by about 0.3 e at most, in perchlorates, where our DFT code's match a calculation with all the electrons."}, "notes": ["Sites are numbered by element in the order of the structure's list, and are given only where an element's atoms differ by 0.05 e or more.", "A Bader charge is not an oxidation state: in a salt it's usually smaller, and in an alloy it also counts how the atoms share the space.", "Our own script averages the atoms' charges, and gives any maximum of the density on a bond between two like atoms of a non-metal or metalloid to those atoms.", "Electrons between the atoms, as in an electride, count as an atom's unless the density has a maximum there.", "The values leave out spin–orbit coupling.", "The remaining notes are on the crystal's structure and ground state.", "Without a U, r²SCAN can turn an insulating oxide or halide with moments into a metal.", "r²SCAN can give a metal moments that are too large, or that the real one lacks, and can choose the wrong order."], "caution": "The crystal's structure or ground state is in some doubt; see the notes after the results.", "values": {"mean_charges_e": {"K": 0.92, "Rh": 1.6, "Os": 2.66, "O": -0.95}, "charges_of_unlike_sites_e": {"O1": -1.0, "O2": -0.91}, "mean_basin_volumes_Å3": {"K": 23.4, "Rh": 11.2, "Os": 9.7, "O": 13.9}}, "structure": {"cell": {"a": 7.191, "c": 17.145}, "sites": [["K", "6c", 0, 0, 0.3743], ["Rh", "3a", 0, 0, 0], ["Os", "9d", 0.5, 0, 0.5], ["O", "18h", 0.1271, 0.8729, 0.1862], ["O", "18h", 0.134, 0.866, 0.9376]], "relaxed_in": "r²SCAN", "starting_structure": "a calculated one from the Alexandria database"}, "ground_state": {"method": "r²SCAN", "program": "our DFT code", "energy_above_hull_meV_per_atom": 52, "magnetic_order": "antiferromagnetic", "kind_of_order_is_decided_in_this_method": false}, "notes_on_the_results": {"notes": ["The remaining notes are on the crystal's structure and ground state.", "The magnetic order is undecided, since the lowest states are too close to rank with confidence."]}, "run_times": {"this_property": ["Our DFT code, r²SCAN single point with Bader charges (36 atoms, 216 k-points, spin-polarised): 6.3 min on 16 vCPUs (Intel Xeon)."]}}